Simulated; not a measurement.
{"formula": "(NH4)2Cu3(PO3F)4", "space_group": "P2_1/c", "property": "orbital make-up of the electronic states", "method": {"name": "r²SCAN+U+rVV10 (U = 3 eV on Cu), with Löwdin's projections of the states", "program": "our DFT code", "known_error": "In our tests on eleven compounds of Cr to Ni, VASP's U, which acts on other orbitals than our DFT code's, gave the d states 1 to 9 points more of the valence edge, in one made the lowest empty state another band's, and moved the d states' centre up by up to 0.4 eV and the anion's p down by up to 0.6 in the five where those were compared, while another choice of orbitals often changes a share by 10 to 60% of itself."}, "notes": ["Our DFT code projects the states on free atoms' orbitals, made orthogonal by Löwdin's method, and our own script averages over energy, so counts and shares are approximate.", "A shell's centre is the mean energy of the middle 80% of its filled states, over all its element's atoms, and its marks are the means around their 10% and 90% points. Its count includes its share of the bonds, so a formally empty shell has one too.", "What a shell has below the lowest energy that is counted, as in the 2s bands of N, O and F, is left out, so its count can be short.", "Energies are from the valence-band top, and states are counted down to −12 eV. A shell may have gaps between its marks, so its centre is a mean and needn't be a level. Weight in a distant band can pull a mark far out, and the centre too.", "The U lowers the filled states of the shell that it acts on and raises the empty ones, so these figures depend on its size.", "The shares of the highest filled and the lowest empty state are means over any states that are degenerate with them. Those within 0.3 eV can differ, since a flatter band nearby can outweigh that state.", "The rest of the states lies in shells that aren't named, such as most elements' outer s, or in no orbital, as between the atoms. Most metals' empty p shells aren't projected on, so their neighbours' counts and shares take in part of that weight.", "The remaining notes are on the crystal's structure and ground state.", "In our tests on ten oxides and oxychlorides of divalent Cu, the gap in r²SCAN with a U missed measured ones by 0.4 eV on average, and was from 1.0 too narrow to 0.4 too wide.", "r²SCAN+U+rVV10 can choose the wrong magnetic order, or give one to a crystal that really has none."], "caution": "The crystal's structure or ground state is in some doubt; see the notes after the results.", "structure": {"cell": {"a": 7.699, "b": 9.467, "c": 9.076, "beta": 95.07}, "sites": [["N", "4e", 0.3737, 0.0409, 0.3225], ["H", "4e", 0.2892, 0.1116, 0.3646], ["H", "4e", 0.3156, 0.0045, 0.2221], ["H", "4e", 0.3827, 0.5428, 0.8944], ["H", "4e", 0.4914, 0.0859, 0.3053], ["Cu", "2a", 0, 0, 0], ["Cu", "4e", 0.117, 0.6411, 0.1802], ["P", "4e", 0.1098, 0.1906, 0.6171], ["P", "4e", 0.3241, 0.678, 0.4804], ["O", "4e", 0.0336, 0.1622, 0.1465], ["O", "4e", 0.057, 0.0806, 0.7219], ["O", "4e", 0.0924, 0.1579, 0.4528], ["O", "4e", 0.2267, 0.565, 0.5595], ["O", "4e", 0.2751, 0.6722, 0.0209], ["O", "4e", 0.3275, 0.6563, 0.3155], ["F", "4e", 0.3131, 0.2087, 0.651], ["F", "4e", 0.4839, 0.1565, 0.952]], "relaxed_in": "r²SCAN+U+rVV10 (U = 3 eV on Cu)", "starting_structure": "a measured one from the Crystallography Open Database"}, "values": {"filled_shells": {"N 2p": {"electrons_per_atom": 4.2, "centre_eV": -6.87, "lower_mark_eV": -7.5, "upper_mark_eV": -4.3}, "H 1s": {"electrons_per_atom": 0.5, "centre_eV": -7.13, "lower_mark_eV": -7.6, "upper_mark_eV": -6.0}, "Cu 3d": {"electrons_per_atom": 9.2, "centre_eV": -3.15, "lower_mark_eV": -5.4, "upper_mark_eV": -1.2}, "P 3p": {"electrons_per_atom": 1.0, "centre_eV": -5.37, "lower_mark_eV": -7.4, "upper_mark_eV": -2.1}, "O 2p": {"electrons_per_atom": 5.1, "centre_eV": -2.98, "lower_mark_eV": -6.6, "upper_mark_eV": -0.7}, "F 2p": {"electrons_per_atom": 5.5, "centre_eV": -5.28, "lower_mark_eV": -8.3, "upper_mark_eV": -3.2}}, "shares_within_0.3_eV_of_the_valence_band_top_percent": {"O 2p": 75, "Cu 3d": 21, "F 2p": 1, "P 3p": 1, "the rest": 2}, "shares_within_0.3_eV_of_the_conduction_band_bottom_percent": {"Cu 3d": 72, "O 2p": 20, "P 3p": 1, "F 2p": 1, "the rest": 6}, "shares_of_the_highest_filled_state_percent": {"O 2p": 72, "Cu 3d": 24, "P 3p": 1, "F 2p": 1, "the rest": 3}, "shares_of_the_lowest_empty_state_percent": {"Cu 3d": 71, "O 2p": 20, "P 3p": 2, "F 2p": 1, "the rest": 7}}, "ground_state": {"method": "r²SCAN+U+rVV10", "program": "our DFT code", "energy_above_hull_meV_per_atom": 0, "magnetic_order": "antiferromagnetic"}, "notes_on_the_results": {"notes": ["The remaining notes are on the crystal's structure and ground state.", "The lowest calculated mixture of competing phases rests on the fitted energy of Cu, with which that metal's compounds are usually off by 0.1 eV for each of its atoms, and seldom by over 0.3. Alloys and other metal-rich compounds of Cu are left out in r²SCAN+U+rVV10, and one of them might lower the mixture.", "The electrons with a U may settle in several states, and this is the lowest that a search found in this cell."]}, "run_times": {"this_property": ["Our DFT code, r²SCAN+U+rVV10 single point with density of states (66 atoms, 36 k-points, 288-point k-mesh for the density of states, spin-polarised): 11 min on 16 vCPUs (AMD EPYC)."]}}